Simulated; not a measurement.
{"formula": "Li3Ce2YSe6", "space_group": "C2/m", "property": "orbital make-up of the electronic states", "method": {"name": "r²SCAN, with Löwdin's projections of the states", "program": "our DFT code", "known_error": "In our tests on 61 crystals, our DFT code and VASP agreed within 0.05 eV on a centre and 1 point on a share nine times in ten, but another choice of orbitals often changes a share by 10 to 60% of itself, and typically moves a centre by 0.1 eV, or by 0.3 for an early metal's d and 0.7 for a metal's p."}, "notes": ["Our DFT code projects the states on free atoms' orbitals, made orthogonal by Löwdin's method, and our own script averages over energy, so counts and shares are approximate.", "A shell's centre is the mean energy of the middle 80% of its filled states, over all its element's atoms, and its marks are the means around their 10% and 90% points. Its count includes its share of the bonds, so a formally empty shell has one too.", "The shares of the highest filled and the lowest empty state are means over any states that are degenerate with them. Those within 0.3 eV can differ, since a flatter band nearby can outweigh that state.", "The rest of the states lies in shells that aren't named, such as most elements' outer s, or in no orbital, as between the atoms. Most metals' empty p shells aren't projected on, so their neighbours' counts and shares take in part of that weight.", "The d shells of Ce and Y are wide enough to take in part of the neighbours' states, so their weight in the filled states can be too high.", "These states are calculated without spin–orbit coupling, which would split Ce 4f and Se 4p.", "The remaining notes are on the crystal's structure and ground state.", "r²SCAN leaves the 4f electron of trivalent Ce at the Fermi level, which can make an insulator a metal. A partly filled 4f shell has several states in r²SCAN, and a calculation can end in one that is up to 0.1 eV per atom above the lowest.", "r²SCAN can choose the wrong magnetic order, or give one to a crystal that really has none."], "caution": "The crystal's structure or ground state is in some doubt; see the notes after the results.", "values": {"filled_shells": {"Ce 5d": {"electrons_per_atom": 1.8, "centre_eV": null, "lower_mark_eV": null, "upper_mark_eV": -2.2}, "Ce 4f": {"electrons_per_atom": 1.2, "centre_eV": -0.23, "lower_mark_eV": -2.1, "upper_mark_eV": 0.0}, "Y 4d": {"electrons_per_atom": 1.7, "centre_eV": null, "lower_mark_eV": null, "upper_mark_eV": -2.2}, "Se 4p": {"electrons_per_atom": 4.8, "centre_eV": -2.86, "lower_mark_eV": -4.0, "upper_mark_eV": -1.8}}, "shares_within_0.3_eV_of_the_valence_band_top_percent": {"Ce 4f": 99}, "shares_within_0.3_eV_of_the_conduction_band_bottom_percent": {"Ce 4f": 83, "Ce 5d": 7, "Y 4d": 5, "Se 4p": 3, "the rest": 2}, "shares_of_the_highest_filled_state_percent": {"Ce 4f": 100}, "shares_of_the_lowest_empty_state_percent": {"Ce 5d": 56, "Y 4d": 27, "Se 4p": 8, "Ce 4f": 1, "the rest": 8}}, "structure": {"cell": {"a": 7.255, "b": 12.583, "c": 6.935, "beta": 110.24}, "sites": [["Li", "2a", 0, 0, 0], ["Li", "4g", 0, 0.3416, 0], ["Ce", "4h", 0, 0.1674, 0.5], ["Y", "2d", 0, 0.5, 0.5], ["Se", "4i", 0.2598, 0, 0.7539], ["Se", "8j", 0.2466, 0.3384, 0.7563]], "relaxed_in": "r²SCAN", "starting_structure": "a calculated one from the Alexandria database"}, "ground_state": {"method": "r²SCAN", "program": "our DFT code", "energy_above_hull_meV_per_atom": 0, "magnetic_order": "antiferromagnetic", "kind_of_order_is_decided_in_this_method": false}, "notes_on_the_results": {"notes": ["Part of Ce 5d lies far down, among the s bands, which pull its lower mark down to −11.8 eV, and can pull its centre too, which comes out at −3.95 eV, so neither is given as a value.", "Part of Y 4d lies far down, among the s bands, which pull its lower mark down to −11.3 eV, and can pull its centre too, which comes out at −3.80 eV, so neither is given as a value.", "Energies are from the valence-band top, and states are counted down to −12 eV, or −17 for Ce 5d, Y 4d and Se 4p. A shell may have gaps between its marks, so its centre is a mean and needn't be a level. Weight in a distant band can pull a mark far out, and the centre too.", "The remaining notes are on the crystal's structure and ground state.", "The magnetic order is undecided, since the lowest states are too close to rank with confidence.", "The gap depends on the order: in r²SCAN and on the same k-points, another state, with a net moment of 2.0 μB per formula unit, has a gap that is 0.11 eV narrower.", "Beside the open 4f shell of trivalent Ce, the gap in r²SCAN usually opens at the 4f levels, and one of this size was typically a third of HSE06's in our tests."]}, "run_times": {"this_property": ["Our DFT code, r²SCAN single point with density of states (12 atoms, 5×5×5 k-mesh, 900-point k-mesh for the density of states, spin-polarised): 8.5 min on 16 vCPUs (Intel Xeon)."]}}